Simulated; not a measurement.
{"formula": "PtO2", "space_group": "Pnnm", "property": "Seebeck coefficient against doping and temperature", "of": {"carriers": "electrons"}, "method": {"name": "Boltzmann equation at a constant relaxation time, on HSE06's bands with spin–orbit coupling, as our own script fitted them to its levels and r²SCAN's", "program": "The DFT code and BoltzTraP2 26.3.1", "known_error": "In our tests on 16 doped crystals with gaps under 1 eV in r²SCAN, it missed 66 measured coefficients by 20 μV/K in the median, and nine in ten by under 70."}, "notes": ["BoltzTraP2 interpolated the bands from 500 k-points that symmetry leaves distinct, and misses further points near the edges by about 2 meV.", "Each mass is that of one parabolic band with as many electrons and the same conductivity or Seebeck coefficient.", "The values without an axis are for grains of all orientations side by side.", "While one sign of carrier conducts, the coefficient depends on how the relaxation time changes with energy, and not on its length. The second set of values has scattering in proportion to the density of states, which in doped crystals missed measurements by more, nearly always falling short, and sometimes had the wrong sign.", "Doping only moves the Fermi level in the static crystal's bands, which is crude at 10²¹ per cm³. Phonon drag and polarons are left out, and whether the crystal can be so doped or so heated isn't calculated.", "The remaining notes are on the crystal's structure and ground state.", "The measured crystal that matches it was made under high pressure, and may be only metastable at normal pressure."], "caution": "Some of these results are doubtful; see the notes after them.", "structure": {"cell": {"a": 4.53, "b": 4.51, "c": 3.147}, "sites": [["Pt", "2a", 0, 0, 0], ["O", "4g", 0.2621, 0.3578, 0]], "relaxed_in": "r²SCAN", "starting_structure": "a measured one from the Crystallography Open Database"}, "values": {"net_doping_per_cm3": [1e+18, 1e+19, 1e+20, 1e+21], "seebeck_coefficient_microvolt_per_K": {"300 K": [-730, -532, -335, -146], "600 K": [-802, -603, -405, -209], "900 K": [-839, -641, -443, -245]}, "seebeck_coefficient_with_scattering_by_density_of_states_microvolt_per_K": {"300 K": [-666, -470, -283, -131], "600 K": [-781, -583, -386, -200], "900 K": [-830, -632, -434, -240]}, "seebeck_coefficient_by_axis_microvolt_per_K": {"a": {"300 K": [-724, -526, -329, -142], "600 K": [-796, -598, -400, -204], "900 K": [-834, -636, -437, -240]}, "b": {"300 K": [-727, -528, -331, -142], "600 K": [-799, -600, -402, -207], "900 K": [-838, -640, -442, -245]}, "c": {"300 K": [-744, -546, -349, -158], "600 K": [-812, -614, -416, -217], "900 K": [-847, -649, -451, -252]}}, "conductivity_over_relaxation_time_1e18_per_ohm_m_s": {"300 K": [0.019, 0.19, 1.9, 19], "600 K": [0.02, 0.2, 2.0, 20], "900 K": [0.02, 0.2, 2.0, 21]}, "conductivity_over_relaxation_time_by_axis_1e18_per_ohm_m_s": {"a": {"300 K": [0.023, 0.23, 2.3, 23], "600 K": [0.023, 0.23, 2.3, 23], "900 K": [0.023, 0.23, 2.3, 24]}, "b": {"300 K": [0.019, 0.19, 1.9, 19], "600 K": [0.019, 0.19, 1.9, 19], "900 K": [0.02, 0.2, 2.0, 20]}, "c": {"300 K": [0.014, 0.14, 1.5, 16], "600 K": [0.017, 0.17, 1.7, 18], "900 K": [0.018, 0.18, 1.8, 19]}}, "fermi_level_above_the_conduction_band_bottom_eV": {"300 K": [-0.14, -0.08, -0.02, 0.06], "600 K": [-0.35, -0.23, -0.11, 0.03], "900 K": [-0.57, -0.39, -0.21, -0.01]}, "conductivity_mass_in_electron_masses": {"300 K": [1.5, 1.5, 1.5, 1.4], "600 K": [1.4, 1.4, 1.4, 1.4], "900 K": [1.4, 1.4, 1.4, 1.4]}, "seebeck_mass_in_electron_masses": {"300 K": [6.2, 6.3, 6.2, 5.9], "600 K": [5.4, 5.4, 5.4, 5.2], "900 K": [4.9, 4.9, 4.8, 4.7]}, "highest_power_factor_over_relaxation_time_1e10_W_per_m_K2_s": {"300 K": 42, "600 K": 88, "900 K": 120}, "doping_at_that_power_factor_per_cm3": {"300 K": 1e+21, "600 K": 1e+21, "900 K": 1e+21}, "seebeck_coefficient_at_that_power_factor_microvolt_per_K": {"300 K": -149, "600 K": -209, "900 K": -245}, "gap_of_these_bands_eV": 2.04}, "ground_state": {"method": "r²SCAN", "program": "dft", "energy_above_hull_meV_per_atom": 0, "magnetic_order": "none"}, "notes_on_the_results": {"notes": ["The bands are r²SCAN's, corrected by a fit to HSE06's own levels at 90 k-points. Near the edges the fit misses a point that is left out of it by about 7 meV, on average.", "The bands have a gap of 2.04 eV, against a gap of 0.82 eV in r²SCAN with spin–orbit coupling.", "Within 0.3 eV of their bottom, the conduction bands have minima at the zone-boundary point k = (0.5, 0, 0.5) (one valley), at Γ (one valley, 0.01 eV higher), at the zone-boundary point k = (0.5, 0, 0.5) (one valley, 0.07 eV higher), at the zone-boundary point k = (0, 0.5, 0.5) (one valley, 0.08 eV higher) and further off at other points. Here k is in the reciprocal axes of the conventional cell. Valleys with a barrier of under 15 meV between them count as one.", "The highest power factor is sought among the dopings of 10¹⁷ to 10²¹ per cm³ that give the coefficient the carriers' own sign, and leave the Fermi level within 0.5 eV of the gap. At 600 and 900 K it is still rising at one of those limits.", "The remaining notes are on the crystal's structure and ground state.", "In our tests on compounds of Rh, Ir, Pd, Pt or Au with oxygen or a halogen, so narrow a gap in r²SCAN was typically 45 to 65% narrower than HSE06's, which may itself be too wide."]}, "run_times": {"this_property": ["r²SCAN+SOC single point with band energies, 5 runs (6 atoms, 280 k-points): from 5 s (bands at 53 k-points) to 12 s (bands at 149 k-points) on 16 vCPUs (AMD EPYC), summing to 44 s.", "r²SCAN+SOC single point with band energies, 2 runs (6 atoms, 280 k-points): 15 s (bands at 28 k-points) and 16 s (bands at 35 k-points) on 4 vCPUs (AMD EPYC).", "Gaussian-process model of a hybrid's correction to the bands, 4 runs: 2 s each on 4 vCPUs (AMD EPYC), summing to 8 s.", "HSE06+SOC single point with band energies, 3 runs (6 atoms, 108 k-points, light settings): from 36 s to 40 s (both of those: bands at 19 k-points) on 16 vCPUs (AMD EPYC), summing to 1.9 min.", "BoltzTraP2, band interpolation and Boltzmann transport (6 atoms, 5 bands, 500 irreducible k-points): 9 s on 4 vCPUs (AMD EPYC).", "BoltzTraP2, band interpolation and search for valleys (6 atoms, 5 bands, 500 irreducible k-points): 7 s on 4 vCPUs (AMD EPYC).", "Together these used 46 vCPU-minutes."]}}